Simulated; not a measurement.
{"formula": "Ag6Au2Se3S", "space_group": "C2", "property": "relaxed structure and formation energy", "method": {"name": "r²SCAN", "program": "dft", "known_error": "On compounds other than oxides and halides in our tests, it missed measured formation enthalpies by 0.06 eV per atom and volumes by 1.6% on average. Its competing phases and elements may have used any of our builds. Put on one zero, their energies agreed within 0.13 meV per atom in nine of ten, but about one magnetic run in fifty ended in another state."}, "notes": ["A learned potential took the relaxation's first steps, and DFT finished it. No distortion of lower symmetry was looked for, except any that an order of spins or orbitals brings, so the crystal may be unstable against one.", "The values with spin–orbit coupling rest on a further run, with no atom moved. All the others leave it out.", "The hull is built from a list of measured and predicted phases of these elements, in the same method. Most of those were relaxed by a learned potential and then loosely by DFT, which in a few left the potential's cell as it was.", "In our tests the cohesive energies of 22 transition metals missed by 0.4 eV per atom on average, and a compound carries its elements' errors in proportion.", "A label such as Ag1 counts that element's sites, in the structure's order.", "The formation energy is relative to fcc Ag, fcc Au, trigonal Se and orthorhombic S₈.", "Our list of phases has no other structure of this formula, so none was compared.", "The relaxed crystal is itself among the listed phases, one from the Materials Project.", "r²SCAN puts Cu's and Ag's filled d levels too high, so such a compound's gap is typically 0.6 to 1.1 eV too narrow, and can close."], "caution": "Some of these results are doubtful; see the notes after them.", "values": {"formation_energy_eV_per_atom": -0.142, "energy_above_hull_meV_per_atom": 3, "cohesive_energy_eV_per_atom": 3.03, "band_gap_eV": 0.43, "gap_is_direct": true, "least_direct_gap_eV": 0.43, "density_g_per_cm3": 8.78, "volume_Å3_per_atom": 20.65, "magnetic_order": "none", "formation_energy_with_spin_orbit_eV_per_atom": -0.136, "band_gap_with_spin_orbit_eV": 0.45, "least_direct_gap_with_spin_orbit_eV": 0.45, "dimensions_of_bonding": 3, "is_polar": true, "nearest_neighbours_Å": {"Au–S": 2.36, "Au–Se": 2.47, "Ag–S": 2.65, "Ag–Se": 2.73}, "neighbours": {"Ag1 and Ag4": "2 S at 2.65 to 2.87 Å, 2 Se at 2.73 to 2.93 Å, 4 Ag at 2.99 to 3.06 Å and 2 Au at 3.03 to 3.13 Å", "Ag2 and Ag3": "4 Se at 2.75 to 2.87 Å, 2 Au at 3.00 to 3.04 Å and 4 Ag at 3.05 to 3.13 Å", "Ag5 and Ag8": "3 Se at 2.74 to 2.88 Å, 1 S at 2.80 to 2.83 Å, 4 Ag at 3.00 to 3.10 Å and 2 Au at 3.01 to 3.03 Å", "Ag6 and Ag7": "1 S at 2.67 Å, 3 Se at 2.76 to 2.92 Å, 4 Ag at 2.99 to 3.13 Å and 2 Au at 3.07 to 3.11 Å", "Au1": "2 Se at 2.47 and 2.48 Å (180° apart) and 6 Ag at 3.00 to 3.13 Å", "Au2": "1 S at 2.36 Å, 1 Se at 2.47 Å (S–Au–Se 179°) and 6 Ag at 3.01 to 3.09 Å", "Se1, Se2 and Se3": "1 Au at 2.47 to 2.48 Å and 6 Ag at 2.73 to 2.93 Å", "S": "1 Au at 2.36 Å and 6 Ag at 2.65 to 2.87 Å"}, "shortest_distances_of_other_pairs_Å": {"Au–Au": 3.5}, "lowest_mixture_of_other_formulas": [{"formula": "Ag3AuSe2", "space_group": "I4_132", "share_of_atoms": 0.75, "formation_energy_eV_per_atom": -0.148, "structure_is_from": "the Materials Project"}, {"formula": "Ag2S", "space_group": "Cmcm", "share_of_atoms": 0.125, "formation_energy_eV_per_atom": -0.125, "structure_is_from": "the Materials Project"}, {"formula": "AgAuS", "space_group": "Cmce", "share_of_atoms": 0.125, "formation_energy_eV_per_atom": -0.148, "structure_is_from": "our own calculations"}], "energy_above_that_mixture_meV_per_atom": 3}, "structure": {"cell": {"a": 14.075, "b": 9.965, "c": 9.977, "beta": 134.9}, "sites": [["Ag", "2a", 0, 0.0056, 0], ["Ag", "2a", 0, 0.5, 0], ["Ag", "2b", 0, 0.2479, 0.5], ["Ag", "2b", 0, 0.7417, 0.5], ["Ag", "4c", 0.1289, 0.1195, 0.3822], ["Ag", "4c", 0.1297, 0.6216, 0.8708], ["Ag", "4c", 0.2485, 0.3627, 0.3698], ["Ag", "4c", 0.2478, 0.8713, 0.128], ["Au", "4c", 0.1234, 0.745, 0.2478], ["Au", "4c", 0.1263, 0.4953, 0.4998], ["Se", "4c", 0.0184, 0.3521, 0.7859], ["Se", "4c", 0.0187, 0.888, 0.7496], ["Se", "4c", 0.2339, 0.1004, 0.7538], ["S", "4c", 0.2353, 0.13, 0.2258]], "relaxed_in": "r²SCAN", "before_relaxation": {"source": "a calculated one from the Materials Project", "space_group": "C2", "cell": {"a": 14.229, "b": 10.074, "c": 10.074, "beta": 134.91}, "sites": [["Ag", "2a", 0, 0, 0], ["Ag", "2a", 0, 0.4962, 0], ["Ag", "2b", 0, 0.2457, 0.5], ["Ag", "2b", 0, 0.7429, 0.5], ["Ag", "4c", 0.1266, 0.12, 0.3746], ["Ag", "4c", 0.1275, 0.6208, 0.8724], ["Ag", "4c", 0.2493, 0.3649, 0.3716], ["Ag", "4c", 0.2496, 0.8717, 0.1261], ["Au", "4c", 0.1247, 0.7449, 0.2495], ["Au", "4c", 0.1277, 0.4973, 0.5049], ["Se", "4c", 0.0162, 0.3533, 0.7829], ["Se", "4c", 0.0189, 0.8886, 0.7507], ["Se", "4c", 0.2322, 0.1004, 0.751], ["S", "4c", 0.236, 0.1326, 0.2229]]}}, "notes_on_the_results": {"notes": ["With a gap as narrow as this crystal's, r²SCAN can put the wrong valley lowest, as it does in Ge.", "Through its 2 to 4 Se and 0 to 2 S, each Ag shares edges with 4 Ag, and corners with 12 Ag (Ag–S/Se–Ag 106 to 174°). That count leaves out Au.", "No moments survive from a start with parallel spins.", "The band gap is direct, at Γ.", "Spin–orbit coupling changes the gap by at most a third, and on average narrows the direct gaps by under a third of the least one, so the bands are taken not to be inverted by it. Its band edges weren't searched for again with spin–orbit coupling, so its gap with that may be too wide."]}, "run_times": {"relaxation_and_ground_state": ["The learned potential PET-MAD, first guess at the structure, which DFT may not use (24 atoms): 15 s on 4 vCPUs (AMD EPYC).", "r²SCAN single point, 3 runs (24 atoms): from 21 s (24 k-points, spin-polarised) to 49 s (128 k-points) on 16 vCPUs (AMD EPYC), summing to 1.8 min.", "r²SCAN single point (24 atoms, 3×3×3 k-mesh): 44 s on 4 vCPUs (AMD EPYC).", "r²SCAN relaxation (24 atoms, 32 k-points, 4 steps): 20 s on 16 vCPUs (AMD EPYC).", "r²SCAN single point with band energies, 2 runs (24 atoms, 60 k-points): 26 s (bands at 5 k-points) and 65 s (bands at 78 k-points) on 16 vCPUs (AMD EPYC).", "r²SCAN+SOC single point with band energies (24 atoms, 3×3×3 k-mesh, bands at 10 k-points): 62 s on 16 vCPUs (AMD EPYC).", "Together these used 78 vCPU-minutes."]}}